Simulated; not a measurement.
{"formula": "Cs4UNp3Se8", "space_group": "R-3m", "property": "relaxed structure and formation energy", "method": {"name": "r²SCAN+rVV10", "program": "dft", "known_error": "On compounds of Pa to Cm in our tests, with or without rVV10, it missed over 50 measured formation enthalpies by 0.07 to 0.08 eV per atom and 147 volumes by 2.2% on average."}, "notes": ["A learned potential took the relaxation's first steps, and DFT finished it. No distortion of lower symmetry was looked for, except any that an order of spins or orbitals brings, so the crystal may be unstable against one.", "The values with spin–orbit coupling rest on a further run, with no atom moved and the spins started along c. All the others leave it out. With Pa to Cm we haven't tested the coupling's effect on the formation energy against measurement, and it can differ much between functionals and between programs.", "The hull is built from a list of measured and predicted phases of these elements, in the same method. Most of those were relaxed by a learned potential and then loosely by DFT, which in a few left the potential's cell as it was.", "In our tests the cohesive energies of Th to Cm missed by up to 1 eV per atom.", "A label such as Cs1 counts that element's sites, in the structure's order.", "The formation energy is relative to bcc Cs, α-U, α-Np and trigonal Se.", "Our list of phases has no other structure of this formula, so none was compared.", "A partly filled 5f shell has several states in r²SCAN, and a calculation can end in one that is up to 0.1 eV per atom above the lowest, with another gap and another ranking of the magnetic orders.", "The moments on uranium and neptunium are the spins alone, without the orbital moment, which opposes the spin and is usually as large or larger. The real moments on uranium and neptunium, and their order, may be quite different, or they may vanish.", "Uranium and neptunium have no stable isotopes, so this crystal is radioactive.", "r²SCAN+rVV10 can give a metal moments that are too large, or that the real one lacks, and can choose the wrong order."], "caution": "Some of these results are doubtful; see the notes after them.", "values": {"formation_energy_eV_per_atom": -1.76, "energy_above_hull_meV_per_atom": 0, "cohesive_energy_eV_per_atom": 4.6, "band_gap_eV": 0.0, "states_at_fermi_level_per_eV_per_atom": 0.04, "unenhanced_sommerfeld_coefficient_mJ_per_K2_per_mol_of_atoms": 0.1, "density_g_per_cm3": 6.47, "volume_Å3_per_atom": 33.88, "magnetic_order": "ferromagnetic", "kind_of_order_is_decided_in_this_method": true, "net_moment_μB_per_formula_unit": 15.0, "formation_energy_with_spin_orbit_eV_per_atom": -1.675, "band_gap_with_spin_orbit_eV": 0.0, "states_at_fermi_level_with_spin_orbit_per_eV_per_atom": 0.2, "dimensions_of_bonding": 3, "is_polar": false, "nearest_neighbours_Å": {"U–Se": 2.96, "Np–Se": 2.97, "Cs–Se": 3.59}, "neighbours": {"Cs1": "6 Se at 3.60 Å", "Cs2": "6 Se at 3.59 Å", "U": "6 Se at 2.96 Å [USe₆ octahedron, angles 86 to 94°]", "Np": "6 Se at 2.97 Å [NpSe₆ octahedron, angles 86 to 94°]", "Se1": "3 Np at 2.97 Å and 3 Cs at 3.59 Å", "Se2": "1 U at 2.96 Å, 2 Np at 2.97 Å and 3 Cs (2 at 3.59 and 1 at 3.60 Å)"}, "lowest_mixture_of_other_formulas": [{"formula": "CsNpSe2", "space_group": "P6_3/mmc", "share_of_atoms": 0.75, "formation_energy_eV_per_atom": -1.803, "structure_is_from": "Alexandria"}, {"formula": "CsUSe2", "space_group": "P6_3/mmc", "share_of_atoms": 0.25, "formation_energy_eV_per_atom": -1.624, "structure_is_from": "Alexandria"}], "energy_above_that_mixture_meV_per_atom": -2}, "structure": {"cell": {"a": 8.663, "c": 25.023}, "sites": [["Cs", "3a", 0, 0, 0], ["Cs", "9e", 0.5, 0, 0], ["U", "3b", 0, 0, 0.5], ["Np", "9d", 0.5, 0, 0.5], ["Se", "6c", 0, 0, 0.2303], ["Se", "18h", 0.1661, 0.8339, 0.5636]], "relaxed_in": "r²SCAN+rVV10", "before_relaxation": {"source": "a calculated one from the Alexandria database", "space_group": "R-3m", "cell": {"a": 8.607, "c": 25.193}, "sites": [["Cs", "3a", 0, 0, 0], ["Cs", "9e", 0.5, 0, 0], ["U", "3b", 0, 0, 0.5], ["Np", "9d", 0.5, 0, 0.5], ["Se", "6c", 0, 0, 0.2285], ["Se", "18h", 0.1654, 0.8346, 0.5619]]}}, "notes_on_the_results": {"notes": ["The states at the Fermi level are averaged over about 0.1 eV. Its bands overlap so little that this average may be what gives it most of them, so they and the Sommerfeld coefficient are only rough.", "Through its 6 Se, U shares edges with 6 Np. Through its 6 Se, Np shares edges with 2 U and 4 Np. That count leaves out Cs.", "Any gap is under 0.05 eV, as the valence and conduction bands touch or nearly do. r²SCAN puts the filled 5f levels of uranium and neptunium too high and the empty ones too low, which can close a gap, and then makes its magnetic order unreliable.", "With spin–orbit coupling it has no gap, as the valence and conduction bands, of both spins together, overlap by at least 0.36 eV. Without it there is none, as they touch.", "Its bands, in r²SCAN+rVV10, touch or overlap only slightly, and that functional can close a real gap."]}, "run_times": {"relaxation_and_ground_state": ["The learned potential PET-OMat, first guess at the structure, which DFT may not use (16 atoms): 8 s on 4 vCPUs (Intel Xeon).", "r²SCAN+rVV10 single point (16 atoms, 25 k-points, spin-polarised): 16 min on 4 vCPUs (Intel Xeon).", "r²SCAN+rVV10 single point, 12 runs (spin-polarised): from 58 s (16 atoms, 4×4×4 k-mesh, light settings) to 26 min (64 atoms, 16 k-points, light settings) on 16 vCPUs, summing to 1.8 h.", "r²SCAN+rVV10 single point, 2 runs (16 atoms, spin-polarised): 45 min (432 k-points) and 63 min (8×8×8 k-mesh) on 32 vCPUs (Intel Xeon).", "r²SCAN+rVV10 relaxation, 2 runs (16 atoms, spin-polarised): 9.5 min (108 k-points, 5 steps) and 30 min (50 k-points, 4 steps) on 16 vCPUs (Intel Xeon).", "r²SCAN+rVV10 relaxation (16 atoms, 72 k-points, spin-polarised, 4 steps): 23 min on 32 vCPUs (Intel Xeon).", "r²SCAN+rVV10 single point, with its SCF unconverged, 2 runs (16 atoms, spin-polarised): 5.2 min (4×4×4 k-mesh, light settings) and 27 min (8×8×8 k-mesh) on 16 vCPUs (Intel Xeon).", "r²SCAN+rVV10 single point, with its SCF unconverged (64 atoms, 128 k-points, spin-polarised): 3.8 h on 32 vCPUs (Intel Xeon).", "r²SCAN+rVV10 relaxation, with its SCF unconverged, 4 runs (spin-polarised): from 3.9 min (16 atoms, 50 k-points) to 96 min (64 atoms, 10 k-points) on 16 vCPUs (Intel Xeon), summing to 2.1 h.", "r²SCAN+rVV10 relaxation, out of memory (64 atoms, 10 k-points, spin-polarised): 8 s on 32 vCPUs (Intel Xeon).", "r²SCAN+rVV10 single point, out of memory (64 atoms, 128 k-points, spin-polarised): 4 s on 32 vCPUs (Intel Xeon).", "r²SCAN+rVV10 single point, out of memory (64 atoms, 128 k-points, spin-polarised): 15 s on 16 vCPUs (Intel Xeon).", "r²SCAN+rVV10 single point with band energies, 2 runs (16 atoms, 8×8×8 k-mesh, spin-polarised): 2.5 min (bands at 13 k-points) and 11 min (bands at 60 k-points) on 16 vCPUs.", "r²SCAN+rVV10 single point with density of states (16 atoms, 50 k-points, 400-point k-mesh for the density of states, spin-polarised): 1.7 min on 16 vCPUs (Intel Xeon).", "r²SCAN+rVV10+SOC single point with density of states (16 atoms, 50 k-points, 400-point k-mesh for the density of states): 28 min on 16 vCPUs (Intel Xeon).", "r²SCAN+rVV10+SOC single point with band energies (16 atoms, 50 k-points, bands at 9 k-points): 14 min on 16 vCPUs (Intel Xeon).", "Together these used 290 vCPU-hours."]}}